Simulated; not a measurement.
{"formula": "PuBr2Cl3", "space_group": "Cm", "property": "relaxed structure and formation energy", "method": {"name": "r²SCAN+rVV10", "program": "dft", "known_error": "On compounds of Pa to Cm in our tests, with or without rVV10, it missed over 50 measured formation enthalpies by 0.07 to 0.08 eV per atom and 147 volumes by 2.2% on average."}, "notes": ["A learned potential took the relaxation's first steps, and DFT finished it. No distortion of lower symmetry was looked for, except any that an order of spins or orbitals brings, so the crystal may be unstable against one.", "The values with spin–orbit coupling rest on a further run, with no atom moved and the spins started along c. All the others leave it out. With Pa to Cm we haven't tested the coupling's effect on the formation energy against measurement, and it can differ much between functionals and between programs.", "The hull is built from a list of measured and predicted phases of these elements, in the same method. Most of those were relaxed by a learned potential and then loosely by DFT, which in a few left the potential's cell as it was.", "In our tests the cohesive energies of Th to Cm missed by up to 1 eV per atom.", "The density takes Pu's mass number as 244.", "A label such as Br1 counts that element's sites, in the structure's order.", "The formation energy is relative to distorted δ-Pu (not its usual form, antiferromagnetic in r²SCAN+rVV10, unlike the real metal), solid Br₂ and Cl₂ molecules.", "Our list of phases has no other structure of this formula, so none was compared.", "A partly filled 5f shell has several states in r²SCAN, and a calculation can end in one that is up to 0.1 eV per atom above the lowest, with another gap and another ranking of the magnetic orders. An order of the 5f electrons can distort a crystal far more here than it really does: in our tests it strained a cubic one by 3.5%.", "The moments on plutonium are the spins alone, without the orbital moment, which opposes the spin and is usually as large or larger. The real moments on plutonium, and their order, may be quite different, or they may vanish.", "Plutonium has no stable isotope, so this crystal is radioactive.", "Its gap is called direct or indirect in the zone of the magnetic cell, which is twice as large as the crystal's primitive cell and folds its bands. r²SCAN puts the filled 5f levels of plutonium too high and the empty ones too low, so the real gap may be much wider than r²SCAN's, as it was by 1.5 to 2 eV in our tests of three dioxides.", "r²SCAN+rVV10 can choose the wrong magnetic order, or give one to a crystal that really has none."], "structure": {"cell": {"a": 11.729, "b": 5.328, "c": 8.289, "beta": 134.83}, "sites": [["Pu", "2a", 0, 0, 0], ["Br", "2a", 0.0905, 0, 0.7867], ["Br", "2a", 0.3043, 0, 0.3859], ["Cl", "2a", 0.5046, 0, 0.0032], ["Cl", "2a", 0.7167, 0, 0.6311], ["Cl", "2a", 0.9218, 0, 0.208]], "relaxed_in": "r²SCAN+rVV10", "before_relaxation": {"source": "a calculated one from the Alexandria database", "space_group": "Imm2", "cell": {"a": 5.339, "b": 7.688, "c": 13.162}, "sites": [["Pu", "2a", 0, 0, 0], ["Br", "4d", 0, 0.2413, 0.1434], ["Cl", "2b", 0, 0.5, 0.5017], ["Cl", "4d", 0, 0.2288, 0.8684]]}}, "values": {"formation_energy_eV_per_atom": -1.504, "energy_above_hull_meV_per_atom": 172, "cohesive_energy_eV_per_atom": 3.27, "band_gap_eV": 0.84, "gap_is_direct": false, "least_direct_gap_eV": 0.89, "density_g_per_cm3": 4.61, "volume_Å3_per_atom": 30.61, "magnetic_order": "antiferromagnetic", "kind_of_order_is_decided_in_this_method": true, "net_moment_μB_per_formula_unit": 0.0, "formation_energy_with_spin_orbit_eV_per_atom": -1.546, "band_gap_with_spin_orbit_eV": 0.76, "dimensions_of_bonding": 1, "is_polar": true, "nearest_neighbours_Å": {"Pu–Cl": 2.46, "Pu–Br": 2.62}, "neighbours": {"Pu": "4 Cl (2 at 2.46 and 2 at 2.66 Å) and 2 Br at 2.62 and 2.63 Å [PuCl₄Br₂ octahedron]", "Br1": "1 Pu at 2.63 Å", "Br2": "1 Pu at 2.62 Å", "Cl1": "2 Pu at 2.66 Å (178° apart)", "Cl2": "1 Pu at 2.46 Å", "Cl3": "1 Pu at 2.46 Å"}, "lowest_mixture_of_other_formulas": [{"formula": "PuCl3", "space_group": "P6_3/m", "share_of_atoms": 0.667, "formation_energy_eV_per_atom": -2.514, "structure_is_from": "the Materials Project"}, {"formula": "Br2", "share_of_atoms": 0.333}], "energy_above_that_mixture_meV_per_atom": 172}, "notes_on_the_results": {"notes": ["The crystal's relaxation began in space group Imm2 with 6 atoms in the primitive cell, and didn't keep that symmetry.", "Through its 2 Br and 4 Cl, Pu shares corners with 2 Pu (Pu–Cl–Pu 178°).", "The strongest bonds, judged by their lengths, form chains, and the shortest contact between those is Br–Cl at 3.68 Å."]}, "run_times": {"relaxation_and_ground_state": ["The learned potential PET-OMat, first guess at the structure, which DFT may not use (6 atoms): 7 s on 4 vCPUs (Intel Xeon).", "r²SCAN+rVV10 single point, 21 runs (spin-polarised): from 48 s (6 atoms, 160 k-points, light settings) to 14 min (12 atoms, 128 k-points) on 4 vCPUs (Intel Xeon), summing to 78 min.", "r²SCAN+rVV10 single point, 16 runs (spin-polarised): from 12 s (12 atoms, 64 k-points, light settings) to 1.9 min (12 atoms, 128 k-points) on 16 vCPUs, summing to 10 min.", "r²SCAN+rVV10 relaxation, 13 runs (spin-polarised): from 57 s (6 atoms, 96 k-points, 4 steps) to 20 min (12 atoms, 98 k-points, 34 steps) on 16 vCPUs, summing to 71 min.", "r²SCAN+rVV10 relaxation, unconverged, 2 runs (spin-polarised): 4.5 min (6 atoms, 96 k-points, 31 steps) and 11 min (12 atoms, 24 k-points, 30 steps) on 16 vCPUs.", "r²SCAN+rVV10 single point with band energies, 2 runs (12 atoms, 128 k-points, spin-polarised): 6.2 min (bands at 105 k-points) and 7.4 min (bands at 225 k-points) on 16 vCPUs (Intel Xeon).", "r²SCAN+rVV10 single point with band energies, 2 runs (12 atoms, spin-polarised): 8.2 min (40 k-points, bands at 14 k-points) and 14 min (128 k-points, bands at 15 k-points) on 4 vCPUs (Intel Xeon).", "r²SCAN+rVV10+SOC single point with band energies (12 atoms, 40 k-points, bands at 14 k-points): 62 min on 4 vCPUs (Intel Xeon).", "Together these used 40 vCPU-hours."]}}